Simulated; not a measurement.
{"formula": "La2InSi2", "space_group": "P4/mbm", "property": "plasma frequency and Fermi velocity", "method": {"name": "r²SCAN", "program": "The DFT code and BoltzTraP2 26.3.1", "known_error": "In our tests on 28 metals, its plasma frequencies missed the measured ones by 13% in the median and were mostly too high, most of all in the magnets Fe and FeSn, at 1.7 and 2.6 times the measured."}, "notes": ["BoltzTraP2 interpolated the bands from 216 irreducible k-points. The sums over the Fermi surface are at 300 K, without spin–orbit coupling. The plasma frequency is Drude's, unscreened. All electrons are taken to have one mean free path λ, which isn't calculated. Correlations that make electrons heavier are left out."], "caution": "The crystal's structure or ground state is in some doubt; see the notes after the results.", "structure": {"cell": {"a": 7.572, "c": 4.466}, "sites": [["La", "4g", 0.1814, 0.6814, 0], ["In", "2b", 0, 0, 0.5], ["Si", "4h", 0.3899, 0.8899, 0.5]], "relaxed_in": "r²SCAN", "starting_structure": "a calculated one from the Alexandria database"}, "values": {"plasma_frequency_eV": 3.23, "rms_fermi_velocity_1e5_m_per_s": 4.77, "resistivity_times_mean_free_path_1e-16_ohm_m2": 23.5, "lowest_plasma_frequency_eV": 2.99, "highest_plasma_frequency_eV": 3.66, "resistivity_times_mean_free_path_along_best_axis_1e-16_ohm_m2": 17.4, "resistivity_times_mean_free_path_along_worst_axis_1e-16_ohm_m2": 28.5}, "ground_state": {"method": "r²SCAN", "program": "dft", "energy_above_hull_meV_per_atom": 16, "magnetic_order": "none"}, "notes_on_the_results": {"notes": ["The plasma frequency is 2.99 eV in the ab plane and 3.66 along c, with a root mean square of 3.23. On their own k-mesh, these sums have 0.45 states per eV and atom at the Fermi level.", "The resistivity times λ is 28.5 × 10⁻¹⁶ Ω m² in the ab plane and 17.4 along c, with a harmonic mean of 23.5.", "The remaining notes are on the crystal's structure and ground state.", "The crystal lies 16 meV per atom above another structure of this formula, one from the Materials Project in space group Pbam."]}, "run_times": {"this_property": ["r²SCAN single point with band energies (10 atoms, 180 k-points, bands at 42 k-points): 25 s on 4 vCPUs (AMD EPYC).", "r²SCAN single point with band energies, 4 runs (10 atoms, 180 k-points): from 12 s (bands at 96 k-points) to 16 s (bands at 320 k-points) on 16 vCPUs (AMD EPYC), summing to 56 s.", "BoltzTraP2, band interpolation and Boltzmann transport, 3 runs (10 atoms, 5 bands): from 3 s (216 irreducible k-points) to 4 s (96 irreducible k-points) on 4 vCPUs, summing to 11 s.", "Together these used 17 vCPU-minutes."]}}